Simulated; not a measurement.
{"formula": "Cr4AlB6", "space_group": "Cmmm", "property": "orbital make-up of the electronic states", "method": {"name": "r²SCAN, with Löwdin's projections of the states", "program": "our DFT code", "known_error": "In our tests on 61 crystals, our DFT code and VASP agreed within 0.05 eV on a centre and 1 point on a share nine times in ten, but another choice of orbitals often changes a share by 10 to 60% of itself, and typically moves a centre by 0.1 eV, or by 0.3 for an early metal's d and 0.7 for a metal's p."}, "notes": ["Our DFT code projects the states on free atoms' orbitals, made orthogonal by Löwdin's method, and our own script averages over energy, so counts and shares are approximate.", "A shell's centre is the mean energy of the middle 80% of its filled states, over all its element's atoms, and its marks are the means around their 10% and 90% points. Its count includes its share of the bonds, so a formally empty shell has one too.", "Energies are from the Fermi level, and states are counted down to −17 eV. A shell may have gaps between its marks, so its centre is a mean and needn't be a level. Weight in a distant band can pull a mark far out, and the centre too.", "Densities of states are of both spins, and are converged to about 5%, except beside narrow peaks and in dips. Those at the Fermi level are averaged over about 0.1 eV, so beside a steep edge they take in its tail.", "The rest of the states lies in shells that aren't named, such as most elements' outer s, or in no orbital, as between the atoms. Most metals' empty p shells aren't projected on, so their neighbours' counts and shares take in part of that weight.", "The remaining notes are on the crystal's structure and ground state.", "r²SCAN can give a metal moments that are too large, or that the real one lacks, and can choose the wrong order."], "structure": {"cell": {"a": 2.948, "b": 21.14, "c": 2.996}, "sites": [["Cr", "4i", 0, 0.0764, 0], ["Cr", "4i", 0, 0.3123, 0], ["Al", "2c", 0.5, 0, 0.5], ["B", "4j", 0, 0.1483, 0.5], ["B", "4j", 0, 0.2297, 0.5], ["B", "4j", 0, 0.3951, 0.5]], "relaxed_in": "r²SCAN", "starting_structure": "a calculated one from the Materials Cloud three-dimensional crystals database, as copied in the data set Massive Atomic Diversity"}, "values": {"filled_shells": {"Cr 3d": {"electrons_per_atom": 5.2, "centre_eV": -2.68, "lower_mark_eV": -6.9, "upper_mark_eV": -0.5}, "Al 3p": {"electrons_per_atom": 2.0, "centre_eV": -4.46, "lower_mark_eV": -9.3, "upper_mark_eV": -2.2}, "B 2p": {"electrons_per_atom": 2.6, "centre_eV": -5.88, "lower_mark_eV": -10.6, "upper_mark_eV": -2.6}}, "states_at_the_fermi_level_per_eV_per_atom": 0.27, "mean_states_per_eV_per_atom_in_ranges_from_the_fermi_level": {"−1.5 to 0 eV": 0.53, "−0.3 to 0 eV": 0.3, "0 to 0.3 eV": 0.29, "0 to 1.5 eV": 0.48}, "shares_at_the_fermi_level_percent": {"Cr 3d": 83, "B 2p": 13, "Al 3p": 2, "the rest": 3}, "states_at_the_fermi_level_per_eV_per_atom_of_its_element": {"Cr 3d": 0.62, "Al 3p": 0.045, "B 2p": 0.063}}, "ground_state": {"method": "r²SCAN", "program": "our DFT code", "energy_above_hull_meV_per_atom": 0, "magnetic_order": "ferrimagnetic"}, "notes_on_the_results": {"notes": ["Within 1.5 eV of the Fermi level the density of states, per eV and atom and averaged over about 0.1 eV, is highest (0.70) at −1.05 eV. It stays above half of that from −1.58 to −0.28 eV. Within 1.5 eV of the Fermi level it is lowest (0.27) at the Fermi level."]}, "run_times": {"this_property": ["Our DFT code, r²SCAN single point with density of states (11 atoms, 12×12×12 k-mesh, 22×22×22 k-mesh for the density of states, spin-polarised): 65 s on 16 vCPUs (AMD EPYC)."]}}